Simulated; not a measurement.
{"series": "Wet etching by H₃PO₄, with 2 further water molecules: Si–NHSiH₃, with OH or F on the centre", "what_changes": "the number of F groups on the centre", "about": "These values are gathered from the members' own records, and the series may have further members that aren't given here. A pair of members is compared in the methods that have both. The methods disagree on it if two put it in opposite orders, each by more than any stated margin, and it's otherwise too close to tell if one is within that margin. Signs are counted likewise. A percentage is null where the mean size is within the margin. Agreement between methods doesn't show that they're right.", "quantities": [{"quantity": "the free-energy barrier at 25 °C, in kJ/mol, as the largest rise from the separate reactants, their complex or an intermediate", "methods_and_checks": ["Each cluster is a free molecule, whose name gives the bond that breaks after a dash, or as atoms 1 and 2 of its SMILES, and one step's rate isn't a film's etch rate. The functionals' values are def2-TZVPD single points by PySCF 2.15.1, in SMD water unless another continuum is named, on B3LYP-D4's structures, which a learned potential proposed, and with B3LYP-D4's vibrations. Any CCSD(T) is Psi4 1.11's DLPNO, with MP2's correction to the basis limit and ωB97M-V's solvation. The separate reactants are the cluster alone, and the etchant with its waters, each at 1 mol/L but for water, which is pure. Every method's barrier is along the path whose top is the lowest found by ωB97M-V, though it may start from a minimum beside that path, and every method's highest free energy is on that same path, which needn't be the lowest by the other methods. These calculations missed their check against measurements. ωB97M-V's barriers are 13 kJ/mol (17%) off on average for molecules in water, and order 49 of 53 clearly different pairs rightly, but its differences are about as far off as the measured ones are large. Against films' etch rates it's 27 kJ/mol (30%) off for Si, Ge and their compounds, and 44 (54%) too low for metals' oxides. It orders only 24 of 35 clear pairs of films rightly, and wrongly makes nitride faster than silica in dilute HF, and Ge slower than Si in H₂O₂."], "members": [{"member": "Si(OH)₃–NHSiH₃", "note": "Associative.", "ωB97M-V": 41.2, "PBE0-D3(BJ)": 38.8, "r²SCAN-D4": 33.9, "LC-ωPBE-D3(BJ)": 42.6, "ωB97M-V in C-PCM": 40.9}, {"member": "SiF₃–NHSiH₃", "note": "Associative. Its record lists a doubt.", "ωB97M-V": 47.3, "PBE0-D3(BJ)": 41.6, "r²SCAN-D4": 42.5, "LC-ωPBE-D3(BJ)": 53.1, "ωB97M-V in C-PCM": 51.5}], "agreement": {"margin": 4.0, "all methods": {"on_each_member's_sign": {"agree": 2, "disagree": 0}, "on_each_pair's_order": {"agree": 0, "disagree": 0, "too_close_to_tell": 1}}, "PBE0-D3(BJ) against ωB97M-V": {"on_each_member's_sign": {"agree": 2, "disagree": 0}, "on_each_pair's_order": {"agree": 0, "disagree": 0, "too_close_to_tell": 1}, "mean_difference": -4.05, "mean_absolute_difference_as_percent_of_the_mean_size": 9.2, "mean_absolute_difference_in_changes_between_members_as_percent_of_their_mean_size": 54.1}, "r²SCAN-D4 against ωB97M-V": {"on_each_member's_sign": {"agree": 2, "disagree": 0}, "on_each_pair's_order": {"agree": 1, "disagree": 0}, "mean_difference": -6.05, "mean_absolute_difference_as_percent_of_the_mean_size": 13.7, "mean_absolute_difference_in_changes_between_members_as_percent_of_their_mean_size": 41.0}, "LC-ωPBE-D3(BJ) against ωB97M-V": {"on_each_member's_sign": {"agree": 2, "disagree": 0}, "on_each_pair's_order": {"agree": 1, "disagree": 0}, "mean_difference": 3.6, "mean_absolute_difference_as_percent_of_the_mean_size": 8.1, "mean_absolute_difference_in_changes_between_members_as_percent_of_their_mean_size": 72.1}, "ωB97M-V in C-PCM against ωB97M-V": {"on_each_member's_sign": {"agree": 2, "disagree": 0}, "on_each_pair's_order": {"agree": 1, "disagree": 0}, "mean_difference": 1.95, "mean_absolute_difference_as_percent_of_the_mean_size": 5.1, "mean_absolute_difference_in_changes_between_members_as_percent_of_their_mean_size": 73.8}}}, {"quantity": "the path's highest free energy above the separate reactants at 25 °C, in kJ/mol", "methods_and_checks": ["Each cluster is a free molecule, whose name gives the bond that breaks after a dash, or as atoms 1 and 2 of its SMILES, and one step's rate isn't a film's etch rate. The functionals' values are def2-TZVPD single points by PySCF 2.15.1, in SMD water unless another continuum is named, on B3LYP-D4's structures, which a learned potential proposed, and with B3LYP-D4's vibrations. Any CCSD(T) is Psi4 1.11's DLPNO, with MP2's correction to the basis limit and ωB97M-V's solvation. The separate reactants are the cluster alone, and the etchant with its waters, each at 1 mol/L but for water, which is pure. Every method's barrier is along the path whose top is the lowest found by ωB97M-V, though it may start from a minimum beside that path, and every method's highest free energy is on that same path, which needn't be the lowest by the other methods. These calculations missed their check against measurements. ωB97M-V's barriers are 13 kJ/mol (17%) off on average for molecules in water, and order 49 of 53 clearly different pairs rightly, but its differences are about as far off as the measured ones are large. Against films' etch rates it's 27 kJ/mol (30%) off for Si, Ge and their compounds, and 44 (54%) too low for metals' oxides. It orders only 24 of 35 clear pairs of films rightly, and wrongly makes nitride faster than silica in dilute HF, and Ge slower than Si in H₂O₂."], "members": [{"member": "Si(OH)₃–NHSiH₃", "ωB97M-V": 41.2, "PBE0-D3(BJ)": 38.8, "r²SCAN-D4": 33.9, "LC-ωPBE-D3(BJ)": 42.6, "ωB97M-V in C-PCM": 40.9}, {"member": "SiF₃–NHSiH₃", "ωB97M-V": 32.7, "PBE0-D3(BJ)": 33.1, "r²SCAN-D4": 29.4, "LC-ωPBE-D3(BJ)": 36.1, "ωB97M-V in C-PCM": 37.3}], "agreement": {"margin": 4.0, "all methods": {"on_each_member's_sign": {"agree": 2, "disagree": 0}, "on_each_pair's_order": {"agree": 0, "disagree": 0, "too_close_to_tell": 1}}, "PBE0-D3(BJ) against ωB97M-V": {"on_each_member's_sign": {"agree": 2, "disagree": 0}, "on_each_pair's_order": {"agree": 1, "disagree": 0}, "mean_difference": -1.0, "mean_absolute_difference_as_percent_of_the_mean_size": 3.8, "mean_absolute_difference_in_changes_between_members_as_percent_of_their_mean_size": 32.9}, "r²SCAN-D4 against ωB97M-V": {"on_each_member's_sign": {"agree": 2, "disagree": 0}, "on_each_pair's_order": {"agree": 1, "disagree": 0}, "mean_difference": -5.3, "mean_absolute_difference_as_percent_of_the_mean_size": 14.3, "mean_absolute_difference_in_changes_between_members_as_percent_of_their_mean_size": 47.1}, "LC-ωPBE-D3(BJ) against ωB97M-V": {"on_each_member's_sign": {"agree": 2, "disagree": 0}, "on_each_pair's_order": {"agree": 1, "disagree": 0}, "mean_difference": 2.4, "mean_absolute_difference_as_percent_of_the_mean_size": 6.5, "mean_absolute_difference_in_changes_between_members_as_percent_of_their_mean_size": 23.5}, "ωB97M-V in C-PCM against ωB97M-V": {"on_each_member's_sign": {"agree": 2, "disagree": 0}, "on_each_pair's_order": {"agree": 0, "disagree": 0, "too_close_to_tell": 1}, "mean_difference": 2.15, "mean_absolute_difference_as_percent_of_the_mean_size": 6.6, "mean_absolute_difference_in_changes_between_members_as_percent_of_their_mean_size": 57.6}}}, {"quantity": "the free energy of the whole reaction with the neutral reagent, between separate molecules with no explicit water at 25 °C, in kJ/mol", "methods_and_checks": ["Each cluster is a free molecule, whose name gives the bond that breaks after a dash, or as atoms 1 and 2 of its SMILES, and one step's rate isn't a film's etch rate. The functionals' values are def2-TZVPD single points by PySCF 2.15.1, in SMD water unless another continuum is named, on B3LYP-D4's structures, which a learned potential proposed, and with B3LYP-D4's vibrations. Any CCSD(T) is Psi4 1.11's DLPNO, with MP2's correction to the basis limit and ωB97M-V's solvation. The separate reactants are the cluster alone, and the etchant with its waters, each at 1 mol/L but for water, which is pure.", "Against eight measured equilibria, ωB97M-V's net reactions are 28 kJ/mol (109%) too favourable for the four in which HF replaces a borate's OH, and 6 (47%) off on average for the rest."], "members": [{"member": "Si(OH)₃–NHSiH₃", "ωB97M-V": -30.0, "PBE0-D3(BJ)": -28.2, "r²SCAN-D4": -32.0, "LC-ωPBE-D3(BJ)": -28.0, "CCSD(T)": -30.6, "ωB97M-V in C-PCM": -35.9}, {"member": "SiF₃–NHSiH₃", "ωB97M-V": -6.0, "PBE0-D3(BJ)": -4.5, "r²SCAN-D4": -9.4, "LC-ωPBE-D3(BJ)": -3.5, "CCSD(T)": -8.1, "ωB97M-V in C-PCM": -10.7}], "agreement": {"margin": 4.0, "all methods": {"on_each_member's_sign": {"agree": 1, "disagree": 0, "too_close_to_tell": 1}, "on_each_pair's_order": {"agree": 1, "disagree": 0}}, "PBE0-D3(BJ) against ωB97M-V": {"on_each_member's_sign": {"agree": 2, "disagree": 0}, "on_each_pair's_order": {"agree": 1, "disagree": 0}, "mean_difference": 1.65, "mean_absolute_difference_as_percent_of_the_mean_size": 9.2, "mean_absolute_difference_in_changes_between_members_as_percent_of_their_mean_size": 1.3}, "r²SCAN-D4 against ωB97M-V": {"on_each_member's_sign": {"agree": 2, "disagree": 0}, "on_each_pair's_order": {"agree": 1, "disagree": 0}, "mean_difference": -2.7, "mean_absolute_difference_as_percent_of_the_mean_size": 15.0, "mean_absolute_difference_in_changes_between_members_as_percent_of_their_mean_size": 5.8}, "LC-ωPBE-D3(BJ) against ωB97M-V": {"on_each_member's_sign": {"agree": 1, "disagree": 0, "too_close_to_tell": 1}, "on_each_pair's_order": {"agree": 1, "disagree": 0}, "mean_difference": 2.25, "mean_absolute_difference_as_percent_of_the_mean_size": 12.5, "mean_absolute_difference_in_changes_between_members_as_percent_of_their_mean_size": 2.1}, "CCSD(T) against ωB97M-V": {"on_each_member's_sign": {"agree": 2, "disagree": 0}, "on_each_pair's_order": {"agree": 1, "disagree": 0}, "mean_difference": -1.35, "mean_absolute_difference_as_percent_of_the_mean_size": 7.5, "mean_absolute_difference_in_changes_between_members_as_percent_of_their_mean_size": 6.2}, "ωB97M-V in C-PCM against ωB97M-V": {"on_each_member's_sign": {"agree": 2, "disagree": 0}, "on_each_pair's_order": {"agree": 1, "disagree": 0}, "mean_difference": -5.3, "mean_absolute_difference_as_percent_of_the_mean_size": 29.4, "mean_absolute_difference_in_changes_between_members_as_percent_of_their_mean_size": 5.0}}}]}